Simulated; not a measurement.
{"formula": "BaTe4O9", "space_group": "C2/c", "property": "point defect", "of": {"defect": "interstitial H"}, "method": {"name": "r²SCAN supercell at one k-point, searched from several starting structures in PBEsol, relaxed in VASP, given its energies by single points in our DFT code, corrected for its size, and set against HSE06's band edges", "program": "VASP 6.6.1 for the supercells' structures, with our DFT code for their energies, our DFT code for the band edges and the permittivity, and pydefect 0.10.1 for the correction", "known_error": "This sort of defect wasn't checked systematically, but donors' levels deeper than 0.1 eV were 0.4 eV from measured ones on average, and anion vacancies' 0.6 eV; formation energies were 0.5 eV off for Schottky and Frenkel pairs, nearly all in halides, and a like calculation of neutral oxygen vacancies was 0.8 eV off. All those tests but the oxygen vacancies' had VASP's energies for the supercells, and not our DFT code's. The cells weren't relaxed again in our DFT code, which would usually change the energies only slightly."}, "notes": ["Charges from +1 to −1 were calculated, in a supercell of 112 atoms whose images lie 9.1 Å apart. There, at one mean-value k-point, away from Γ, VASP relaxed eleven defect structures with PBEsol, and then, with r²SCAN, the best at each charge that the defect held. A relaxation stops, often at its first step in the second functional, once it is predicted to gain under 4 meV more in the first or 8 meV in the second, and that gain is counted. One that runs out of steps may have up to 50 meV left. The size correction (after Kumagai and Oba) uses a static permittivity of 10 to 32 by axis.", "Only its likeliest places were calculated, so a lower one may have been missed. Only the nearest neighbours are listed, so longer bonds may be left out. HSE06 often makes so wide a gap too narrow, by a few tenths of an eV or, in the widest, by over 2 eV, so levels may lie further from one edge or both than is given, and one just inside the true gap may be missed. The edges' error also passes into the formation energies of charged states, and of those with a shallow or localised carrier.", "The remaining notes are on the crystal's structure and ground state.", "The gap in r²SCAN is typically 20 to 30% too narrow, by our tests."], "values": {"host_band_gap_eV": 4.3, "stable_charges": [1, -1], "transition_levels": [{"charges": "+1/-1", "above_valence_band_eV": 2.6, "below_conduction_band_eV": 1.7}], "formation_energy_with_fermi_level_at_valence_band_top_eV": {"+1": -1.38, "0": 1.84, "-1": 3.83}, "formation_energy_with_fermi_level_in_mid_gap_eV": 0.77, "growth_for_these_energies": {"favours_the_defect": "most", "chemical_potentials_from_elements_at_0_K_eV": {"H": -0.77}, "in_equilibrium_with": ["elemental Te", "solid BaTe₃O₇ from the Materials Project", "solid H₂O from the Materials Project"]}}, "structure": {"cell": {"a": 19.693, "b": 4.55, "c": 23.294, "beta": 113.13}, "sites": [["Ba", "8f", 0.2089, 0.2174, 0.1596], ["Te", "8f", 0.0398, 0.323, 0.6528], ["Te", "8f", 0.0831, 0.348, 0.5086], ["Te", "8f", 0.1129, 0.1727, 0.2813], ["Te", "8f", 0.197, 0.0159, 0.4498], ["O", "8f", 0.0064, 0.4975, 0.0566], ["O", "8f", 0.0602, 0.2833, 0.1822], ["O", "8f", 0.0906, 0.2145, 0.746], ["O", "8f", 0.1128, 0.2611, 0.4349], ["O", "8f", 0.1261, 0.2633, 0.6412], ["O", "8f", 0.1361, 0.311, 0.0321], ["O", "8f", 0.1672, 0.0651, 0.8607], ["O", "8f", 0.203, 0.2355, 0.2763], ["O", "8f", 0.2383, 0.1782, 0.551]], "relaxed_in": "r²SCAN", "starting_structure": "a measured one from the Crystallography Open Database"}, "ground_state": {"method": "r²SCAN", "program": "our DFT code", "energy_above_hull_meV_per_atom": 0, "magnetic_order": "none"}, "notes_on_the_results": {"notes": ["Aligned by the mean electrostatic potential, HSE06's valence-band top lies 0.51 eV below r²SCAN's, and its conduction-band bottom 0.27 eV above r²SCAN's, whose gap is 3.52 eV with the supercell's settings. These values leave out spin–orbit coupling, which narrows the ground state's gap by 0.07 eV. Unless it is said below, a deep level stays put while those edges move, so its depth changes by that edge's shift.", "The formation energies and levels are from single points in our DFT code with r²SCAN, at the same k-point, on the structures that VASP relaxed: the perfect cell's and the defect's at charges of +1, 0 and −1. The elements' energies are our DFT code's too, as the chemical potentials are. The structures, the spins and the orbitals that decide which states count are VASP's. So are r²SCAN's own gap and band edges above.", "The level (+1/−1) takes more than one electron at once (negative U), and there the charge 0 lies 0.62 eV higher.", "At a charge of +1, it has 1 O at 0.96 Å. At a charge of −1, it has 1 O at 0.98 Å, and one Te atom has moved 0.9 Å away from it.", "From H₂ gas at 1000 K and 1 bar, whatever else that would form, H⁺ costs −1.44 eV with the Fermi level at the valence-band top.", "In r²SCAN the lowest state at a charge of −1 came from the proton's own structure, and lies 0.45 eV below the best from the other starting structures. From +1 to that state the H stays bonded to O, and one Te–O bond lengthens from 1.96 to 3.35 Å.", "H is bonded at −1 as it is at +1, so it isn't a hydride there, and the two electrons are on the host.", "H₂ and O₂ are taken as no richer than at 1000 K and 1 bar, and all else is at 0 K. Steam and hydrogen's other gaseous compounds are counted only as solids at 0 K, so in a crystal that hydrogen reduces easily the true formation energy is higher. With the Fermi level less than 1.38 eV above the valence-band top, or less than 0.47 eV below the conduction-band bottom, its energy is below zero, so it would form until it had pushed the Fermi level back."]}, "run_times": {"this_property": ["Our DFT code, HSE06 single point with band energies (56 atoms, 12 k-points, bands at 3 k-points): 13 min on 32 vCPUs (AMD EPYC).", "Our DFT code, r²SCAN single point with band energies (56 atoms, 40 k-points, bands at 4 k-points): 27 s on 16 vCPUs (AMD EPYC).", "Our DFT code, r²SCAN DFPT Γ-point phonons, permittivity and Born charges with their ground state (56 atoms, 12 k-points, further k-points of its own for the field's response): 5.2 min on 16 vCPUs (AMD EPYC).", "pydefect, finite-size charge corrections, 12 runs: 2 to 4 s each on 4 vCPUs (Intel Xeon), summing to 28 s.", "Our DFT code, r²SCAN single point, 4 runs (1 k-point): from 68 s (113 atoms, charged cell) to 3.8 min (113 atoms, spin-polarised) on 4 vCPUs (Intel Xeon), summing to 10 min.", "Its runs, timed or not, include those on the perfect crystal, and any on an element, but not those behind its hull of competing phases."]}}